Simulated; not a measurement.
{"guest": "O", "face": "Ru(10-11)", "about": "O on the face and between the atoms under it. That bears on whether it gathers at the face of a growing film of Ru, or is buried in it. The face was cut from the crystal with a = 2.71, c = 4.28 Å.", "coverage": "10 O atoms in the cell, or 15.1 on each nm². One goes under the face while the others stay on their sites.", "method": "Plane-wave PAW DFT in VASP 6.6.1, with its usual datasets at 450 eV. rev-vdW-DF2 made the structures, from the proposals of the learned potential PET-MAD. RPBE, BEEF-vdW and r²SCAN+rVV10 are single points on those, with all lengths scaled to each one's own lattice. The face is an ideal one, in a small cell with no other defect, and energies are electronic unless they say otherwise. The slab is Ru60, 10.5 Å thick with its lowest 20 atoms held, in a cell of 0.66 nm² by 24.1 Å. Its k-mesh is 3×3 for structures and 4×4 shifted for energies, which are extrapolated from a Gaussian smearing of 0.2 eV, and have a dipole correction. The slab's runs have no spin, and each state was tested for a magnet from one start in rev-vdW-DF2. Against rev-vdW-DF2's, lengths are +0.9% in RPBE, +0.8% in BEEF-vdW, -0.3% in r²SCAN+rVV10. A depth is measured from the surface that a ball of radius 4 Å traces as it rolls over the film's nuclei. An atom is on the face where that is negative, shallow down to 2.15 Å, and deep from there to 4.3 Å.", "search": "PET-MAD relaxed 64 layers on the lone atom's sites, and DFT 1 of them. The layer is the lowest whose atoms all stay apart and on the face. The atom that goes under is PET-MAD's most weakly bound, among those whose removal moves no other by over 0.9 Å, if there are any. PET-MAD relaxed 342 starts of that atom, on the face and under it, and found 64 minima that leave the other atoms on their sites. DFT relaxed the lowest few of each zone. A zone's state is the lowest that ended there. Any structure in which whole planes of the film had slid was set aside, even if lower, since these values are for the unfaulted film. PET-MAD then tried 96 bands between near minima, and 48 pushes of the atom. A top is the highest saddle that DFT converged on the lowest route that was found between two states, and was followed down on both sides. A route may begin at any site on the face whose depth is less than −0.8 Å, since moves along the face are taken to be easier. A lower state or route may exist, and a hop this near the face needn't have the bulk's barrier.", "known_errors": ["Our check against measurements, mostly quoted ones, had only lone atoms in pure metals, with no halogen and only two on a lattice site. It added the interstitials' zero-point energies. For the deepest H's energy against the enthalpy of solution in the bulk, in 14 cases (H), rev-vdW-DF2 was off by a mean 0.11 eV (24% of their mean size), and by 21% in the changes between them, which met our mark. The first figure is 42% in RPBE, 52% in BEEF-vdW and 23% in r²SCAN+rVV10. For the face's state against the deepest, beside the enthalpy of segregation, in 15 cases (C, S, Si and H), rev-vdW-DF2 was off by a mean 0.29 eV (23% of their mean size), and by 56% in the changes between them, which missed our mark. The first figure is 25% in RPBE, 25% in BEEF-vdW and 30% in r²SCAN+rVV10. Those on a lattice site were off by 0.70 eV (50%) and 0.75 eV (79%), against measurements that we had marked beforehand as weak.", "For the barriers against measured ones, most of which are of diffusion in the bulk and were set beside the inner hop's, in 15 cases (C, H, N and O), rev-vdW-DF2 was off by a mean 0.24 eV (18% of their mean size), and by 34% in the changes between them, which missed our mark. The first figure is 17% in RPBE, 19% in BEEF-vdW and 19% in r²SCAN+rVV10.", "In random samples, the differences between a case's states and tops moved by a mean 0.01 eV (1% of their mean size) and at most 0.10 eV, in 174 cases, with two more k-points each way in rev-vdW-DF2. Lone atoms' formation energies then moved by a mean 0.01 eV (1% of their mean size) and at most 0.14 eV, in 171 cases. The Bader charges' grid wasn't tested.", "Our DFT code, a second code with its own datasets, differed on the energies between states and tops by a mean 0.02 eV (1% of their mean size) and at most 0.14 eV, in 122 cases, and in r²SCAN+rVV10 by a mean 0.02 eV (1% of their mean size) and at most 0.15 eV, in 122 cases. It didn't repeat the formation energies.", "On lattice sites, a larger slab moved those differences in rev-vdW-DF2 by a mean 0.11 eV (13% of their mean size) and at most 0.53 eV, in 18 cases, and the formation energies by a mean 0.09 eV (5% of their mean size) and at most 0.59 eV, in 20 cases.", "Between the atoms, a larger slab moved those differences in rev-vdW-DF2 by a mean 0.08 eV (4% of their mean size) and at most 0.37 eV, in 9 cases, and the formation energies by a mean 0.05 eV (4% of their mean size) and at most 0.20 eV, in 9 cases.", "With three times the starts, on the same potential, 1 of 119 states and 1 of 15 tops were new or over 0.05 eV lower."], "states": {"on the face": {"mean_formation_energy_eV": {"from": "H2O less H2, in the gas", "rev-vdW-DF2": 0.27, "RPBE": 0.7, "BEEF-vdW": 0.5, "r²SCAN+rVV10": 0.31, "range": "0.43 eV, 97% of their mean size", "signs": "agree"}, "in_rev-vdW-DF2": {"depth_Å": -1.59, "height_over_the_clean_face's_outermost_atoms_Å": 1.49, "nearest_neighbours_Å": {"Ru": [1.92, 1.92]}, "nearest_other_guest_Å": 2.53, "largest_move_of_a_film_atom_Å": 0.23, "strain_energy_of_the_film_without_its_guests_on_the_structures_mesh_eV": 1.19, "wavenumbers_cm-1": "279 467 575", "it_and_its_neighbours_Å": "O 0.00 0.00 1.49; Ru -1.35 0.44 0.21; Ru 0.85 -1.14 0.21; O -2.20 1.58 1.49; O -1.75 -4.75 1.49; O 1.46 2.03 1.07; O -0.29 -2.72 1.07; O -0.74 3.61 1.08; O 2.20 -1.58 1.49; O -3.95 -3.17 1.49; O -2.49 -1.14 1.08; O 3.66 0.45 1.07"}}, "shallow": {"energy_over_that_on_the_face_eV": {"signs": "agree"}, "in_rev-vdW-DF2": {"depth_Å": 0.74, "height_over_the_clean_face's_outermost_atoms_Å": -0.97, "nearest_neighbours_Å": {"Ru": [1.92, 1.96, 2.0, 2.0]}, "nearest_other_guest_Å": 2.4, "bader_charge_e": -0.95, "largest_move_of_a_film_atom_Å": 0.57, "strain_energy_of_the_film_without_its_guests_on_the_structures_mesh_eV": 3.31, "wavenumbers_cm-1": "550 581 676", "it_and_its_neighbours_Å": "O 0.00 0.00 -0.97; Ru -0.92 -1.27 -2.09; Ru 0.83 1.15 -2.33; Ru -1.23 1.05 0.21; Ru 1.39 -0.83 0.21; O -2.76 0.20 1.26; O 2.90 1.66 1.49; O 0.38 0.53 1.34; O -1.37 -4.07 1.11; O -1.87 2.53 1.28; O 1.06 -2.55 1.26; O 0.65 3.28 1.49; O -3.43 -2.59 1.11; O 2.99 -0.98 1.28"}}, "deep": {"energy_over_that_on_the_face_eV": {"rev-vdW-DF2": 2.32, "RPBE": 2.32, "BEEF-vdW": 2.22, "r²SCAN+rVV10": 2.23, "range": "0.10 eV, 4% of their mean size", "signs": "agree"}, "in_rev-vdW-DF2": {"depth_Å": 2.94, "height_over_the_clean_face's_outermost_atoms_Å": -3.18, "nearest_neighbours_Å": {"Ru": [1.9, 1.93, 1.93, 1.93]}, "nearest_other_guest_Å": 4.61, "bader_charge_e": -0.92, "largest_move_of_a_film_atom_Å": 0.39, "strain_energy_of_the_film_without_its_guests_on_the_structures_mesh_eV": 2.97, "wavenumbers_cm-1": "599 613 700", "it_and_its_neighbours_Å": "O 0.00 0.00 -3.18; Ru -0.95 -1.32 -4.16; Ru 0.85 1.18 -4.44; Ru -1.12 1.10 -2.06; Ru 1.39 -0.72 -2.05; O 3.39 -0.15 1.49; O 1.08 1.51 1.60; O -1.41 0.36 1.24; O 2.57 3.62 1.17; O -3.59 2.01 1.14; O -0.77 -3.19 1.47; O -1.13 3.13 1.57; O 3.11 -2.72 1.16; O 0.80 -1.20 1.19"}}}, "barriers": {"rates": "By transition-state theory for one atom, at kT/h over the highest in free energy of the top and the two states, with no tunnelling or count of equivalent paths. Only that atom vibrates, harmonically and as in rev-vdW-DF2, with modes under 50 cm⁻¹ raised to that. At a top it has the two modes across its own motion.", "°C": [200, 300, 400], "from the face to the shallow state": {"route": "PET-MAD's route has 2 saddles, of which DFT tried the highest 2. DFT tried the tops of 2 routes.", "inward": {"barrier_eV": {"rev-vdW-DF2": 2.39, "RPBE": 2.42, "BEEF-vdW": 2.22, "r²SCAN+rVV10": 2.15, "range": "0.27 eV, 12% of their mean size"}, "rev-vdW-DF2_zero_point_change_to_the_top_eV": -0.02, "rev-vdW-DF2_prefactor_at_300_°C_per_s": "5.9e+12", "log10_rate_constant_per_s": {"rev-vdW-DF2": [-12.5, -8.1, -5.0], "RPBE": [-12.9, -8.4, -5.2], "BEEF-vdW": [-10.7, -6.6, -3.7], "r²SCAN+rVV10": [-10.0, -6.0, -3.2], "range": [2.9, 2.4, 2.0]}}, "outward": {"barrier_eV": {"rev-vdW-DF2": 1.29, "RPBE": 1.22, "BEEF-vdW": 1.22, "r²SCAN+rVV10": 1.35, "range": "0.13 eV, 10% of their mean size"}, "rev-vdW-DF2_zero_point_change_to_the_top_eV": -0.05, "rev-vdW-DF2_prefactor_at_300_°C_per_s": "1.0e+13", "log10_rate_constant_per_s": {"rev-vdW-DF2": [-0.3, 2.1, 3.8], "RPBE": [0.5, 2.7, 4.3], "BEEF-vdW": [0.5, 2.7, 4.3], "r²SCAN+rVV10": [-1.0, 1.5, 3.3], "range": [1.5, 1.2, 1.0]}}, "top_in_rev-vdW-DF2": {"depth_Å": -0.7, "height_over_the_clean_face's_outermost_atoms_Å": 0.26, "nearest_neighbours_Å": {"Ru": [2.0, 2.0, 2.03, 2.03, 2.29], "O": [2.27]}, "nearest_other_guest_Å": 2.27, "bader_charge_e": -0.93, "largest_move_of_a_film_atom_Å": 0.53, "strain_energy_of_the_film_without_its_guests_on_the_structures_mesh_eV": 2.48, "wavenumbers_cm-1": "501 560", "it_and_its_neighbours_Å": "O 0.00 0.00 0.26; Ru 2.00 0.11 0.19; Ru -0.53 1.93 0.19; Ru 0.24 -1.99 -0.03; Ru -1.96 -0.40 -0.03; O 1.14 1.59 1.41; Ru -0.21 -0.29 -2.00; O -2.21 1.05 1.23; O 3.53 2.53 1.41; O -0.76 -3.30 1.06; O -1.23 3.35 1.24; O 1.69 -1.76 1.23; O 1.28 4.15 1.41; O -2.89 -1.77 1.07; O 3.57 -0.11 1.24"}, "minima_on_its_two_sides_in_rev-vdW-DF2": {"outer": {"is": "on the face", "depth_Å": -1.62, "eV_against_the_top_on_the_structures_mesh": -1.92}, "inner": {"is": "on the face", "depth_Å": -0.18, "eV_against_the_top_on_the_structures_mesh": -0.18}}}, "from the shallow state to the deep state": {"route": "PET-MAD's route has 4 saddles, of which DFT tried the highest 1. DFT tried the tops of 2 routes.", "inward": {"barrier_eV": {"rev-vdW-DF2": 2.3, "RPBE": 2.14, "BEEF-vdW": 2.16, "r²SCAN+rVV10": 2.43, "range": "0.29 eV, 13% of their mean size"}, "rev-vdW-DF2_zero_point_change_to_the_top_eV": -0.03, "rev-vdW-DF2_prefactor_at_300_°C_per_s": "9.0e+12", "log10_rate_constant_per_s": {"rev-vdW-DF2": [-11.2, -6.9, -4.0], "RPBE": [-9.6, -5.6, -2.8], "BEEF-vdW": [-9.8, -5.8, -2.9], "r²SCAN+rVV10": [-12.6, -8.1, -4.9], "range": [3.0, 2.5, 2.1]}}, "outward": {"barrier_eV": {"rev-vdW-DF2": 1.07, "RPBE": 1.03, "BEEF-vdW": 0.94, "r²SCAN+rVV10": 1.0, "range": "0.13 eV, 13% of their mean size"}, "rev-vdW-DF2_zero_point_change_to_the_top_eV": -0.04, "rev-vdW-DF2_prefactor_at_300_°C_per_s": "9.6e+12", "log10_rate_constant_per_s": {"rev-vdW-DF2": [2.0, 3.9, 5.3], "RPBE": [2.4, 4.3, 5.6], "BEEF-vdW": [3.3, 5.0, 6.3], "r²SCAN+rVV10": [2.7, 4.5, 5.8], "range": [1.3, 1.1, 1.0]}}, "top_in_rev-vdW-DF2": {"depth_Å": 2.64, "height_over_the_clean_face's_outermost_atoms_Å": -2.57, "nearest_neighbours_Å": {"Ru": [1.87, 1.91, 1.93]}, "nearest_other_guest_Å": 4.21, "bader_charge_e": -0.93, "largest_move_of_a_film_atom_Å": 0.58, "strain_energy_of_the_film_without_its_guests_on_the_structures_mesh_eV": 4.29, "wavenumbers_cm-1": "562 699", "it_and_its_neighbours_Å": "O 0.00 0.00 -2.57; Ru 1.69 -0.29 -1.84; Ru -0.71 -0.70 -4.20; Ru -0.88 1.66 -2.14; O -2.09 -1.00 1.31; O 3.60 0.47 1.59; O 1.02 -0.67 1.46; O -3.35 2.69 1.16; O -1.17 1.31 1.30; O 1.68 -3.73 1.30; O 1.28 2.14 1.57; O -2.82 -3.74 1.13; O 3.57 -2.10 1.26"}, "minima_on_its_two_sides_in_rev-vdW-DF2": {"outer": {"is": "shallow", "depth_Å": 1.5, "eV_against_the_top_on_the_structures_mesh": -1.54}, "inner": {"is": "deep", "depth_Å": 3.08, "eV_against_the_top_on_the_structures_mesh": -1.04}}}}, "doubts": ["Some of these results are doubtful; see the notes after them."], "notes_on_the_results": {"doubts": ["The top before the shallow state may be too high, as another route couldn't be settled in DFT. Its proposed saddle didn't converge."]}, "run_times": ["rev-vdW-DF2 single points on a crystal at several volumes in VASP (2 atoms): 370 s on 16 vCPUs (AMD EPYC).", "RPBE single points on a crystal at several volumes in VASP (2 atoms): 45 s on 16 vCPUs (AMD EPYC).", "BEEF-vdW single points on a crystal at several volumes in VASP (2 atoms): 384 s on 16 vCPUs (AMD EPYC).", "r²SCAN+rVV10 single points on a crystal at several volumes in VASP (2 atoms): 132 s on 16 vCPUs (AMD EPYC).", "a search with the learned potential PET-MAD, 9 runs (60 to 70 atoms): 22 to 5,546 s each on 16 vCPUs (AMD EPYC, Intel Xeon).", "rev-vdW-DF2 relaxation of a slab in VASP, with the learned potential PET-MAD choosing the steps, 15 runs (60 to 70 atoms): 1,399 to 3,226 s each on 16 vCPUs (AMD EPYC, Intel Xeon).", "rev-vdW-DF2 single point on a slab in VASP, with Bader's charges by critic2, 9 runs (60 to 70 atoms): 1,082 to 2,063 s each on 16 vCPUs (AMD EPYC, Intel Xeon).", "RPBE, BEEF-vdW and r²SCAN+rVV10 single points on a slab in VASP, 6 runs (60 to 70 atoms): 4,025 to 9,012 s each on 16 vCPUs (AMD EPYC, Intel Xeon).", "rev-vdW-DF2 test for spin in VASP (60 atoms): 2,128 s on 16 vCPUs (Intel Xeon).", "rev-vdW-DF2 test for spin, force constants of a guest, and single point without it in VASP, 6 runs (70 atoms): 4,077 to 7,079 s each on 16 vCPUs (AMD EPYC, Intel Xeon).", "rev-vdW-DF2 search for a saddle in VASP, with the learned potential PET-MAD choosing the steps, 5 runs (70 atoms): 3,256 to 5,855 s each on 16 vCPUs (AMD EPYC).", "rev-vdW-DF2 relaxations from a saddle's two sides in VASP, with the learned potential PET-MAD choosing the steps, 2 runs (70 atoms): 5,704 to 6,995 s each on 16 vCPUs (AMD EPYC).", "rev-vdW-DF2 relaxation of a molecule, and its single points in four functionals, in VASP, 2 runs (2 to 3 atoms): 132 to 209 s each on 16 vCPUs (AMD EPYC)."]}